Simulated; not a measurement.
{"formula": "Rb2HgCl4", "space_group": "P2_1/m", "property": "spin–orbit splittings at the band edges", "method": {"name": "r²SCAN with spin–orbit coupling", "program": "dft", "known_error": "In our tests on 11 semiconductors with no atom heavier than tellurium, r²SCAN's split-off energies were typically 5% under the measured ones (in Carrier and Wei, arXiv:cond-mat/0403409), while its gaps are usually too narrow, and its spin splittings have had only one test against measurement (Sakano et al., arXiv:1205.3005)."}, "notes": ["The bands, and so the gap, were made self-consistent with spin–orbit coupling, with no atom moved.", "The crystal has an inversion, which with time reversal keeps every level twofold, so no band's spins are split.", "The remaining notes are on the crystal's structure and ground state.", "The gap of a halide in r²SCAN+rVV10 is typically 25 to 35% too narrow, by our tests."], "values": {"r²SCAN_gap_without_the_coupling_eV": 3.23, "r²SCAN_gap_with_the_coupling_eV": 3.22, "valence_top_at": "Γ", "conduction_bottom_at": "Γ", "valence_spin_splitting_meV": 0, "valence_spin_splitting_coefficient_α_eV_Å": 0, "conduction_spin_splitting_meV": 0, "conduction_spin_splitting_coefficient_α_eV_Å": 0}, "structure": {"cell": {"a": 7.32, "b": 7.103, "c": 9.1, "beta": 109.12}, "sites": [["Rb", "2e", 0.2132, 0.25, 0.0541], ["Rb", "2e", 0.2639, 0.25, 0.5671], ["Hg", "2e", 0.7642, 0.25, 0.2014], ["Cl", "2e", 0.5756, 0.25, 0.3819], ["Cl", "2e", 0.5837, 0.25, 0.9165], ["Cl", "4f", -0.0115, 0.0113, 0.7363]], "relaxed_in": "r²SCAN+rVV10", "starting_structure": "a calculated one from the Open Quantum Materials Database"}, "ground_state": {"method": "r²SCAN+rVV10", "program": "dft", "energy_above_hull_meV_per_atom": 37, "magnetic_order": "none"}, "notes_on_the_results": {"notes": ["Without the coupling, neither edge is a threefold level that lies clear of the other bands, so no split-off energy is given.", "The remaining notes are on the crystal's structure and ground state.", "Another structure of this formula, one built by analogy with a form of K₂HgCl₄, in space group Pbam, lies 12 meV per atom below the crystal."]}, "run_times": {"this_property": ["r²SCAN single point (14 atoms, 24 k-points): 27 s on 4 vCPUs (Intel Xeon).", "r²SCAN single point (14 atoms, 100 k-points): 13 s on 16 vCPUs (Intel Xeon).", "r²SCAN single point with band energies (14 atoms, 24 k-points, bands at 75 k-points): 9 s on 16 vCPUs (Intel Xeon).", "r²SCAN single point with band energies (14 atoms, 24 k-points, bands at 20 k-points): 20 s on 4 vCPUs (Intel Xeon).", "r²SCAN+SOC single point with band energies (14 atoms, 24 k-points, with a search for the band edges over many further k-points): 20 s on 16 vCPUs (Intel Xeon).", "Together these used 14 vCPU-minutes."]}}